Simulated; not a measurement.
{"formula": "C13H11CuN3O5S", "space_group": "P1", "property": "Bader charges", "method": {"name": "r²SCAN+rVV10, with Bader's analysis of the density", "program": "our DFT code", "known_error": "In our tests on over 100 crystals, our DFT code's and VASP's mean charges of an element differed by 0.01 e in the median, and by about 0.3 e at most, in perchlorates, where our DFT code's match a calculation with all the electrons."}, "notes": ["Sites are numbered by element in the order of the structure's list, and are given only where an element's atoms differ by 0.05 e or more.", "A Bader charge is not an oxidation state: in a salt it's usually smaller, and in an alloy it also counts how the atoms share the space.", "Our own script averages the atoms' charges, and gives any maximum of the density on a bond between two like atoms of a non-metal or metalloid to those atoms.", "The remaining notes are on the crystal's structure and ground state.", "Without a U, the gap in r²SCAN+rVV10 of a compound with moments on an open d shell can be several times too narrow.", "r²SCAN+rVV10 can choose the wrong magnetic order, or give one to a crystal that really has none."], "caution": "The crystal's structure or ground state is in some doubt; see the notes after the results.", "structure": {"cell": {"a": 7.573, "b": 9.22, "c": 10.814, "alpha": 106.62, "beta": 101.2, "gamma": 90.55}, "sites": [["Cu", "1a", -0.0007, 0.0004, -0.0023], ["Cu", "1a", 0.456, 0.3597, 0.8378], ["C", "1a", 0.0154, 0.3615, 0.3505], ["C", "1a", 0.0445, 0.2249, 0.2638], ["C", "1a", 0.1391, 0.5376, 0.9854], ["C", "1a", 0.2316, 0.9224, 0.659], ["C", "1a", 0.2371, 0.8877, 0.5265], ["C", "1a", 0.3049, 0.0628, 0.7422], ["C", "1a", 0.3125, 0.1046, 0.8868], ["C", "1a", 0.3144, 0.9948, 0.4813], ["C", "1a", 0.3833, 0.1336, 0.5705], ["C", "1a", 0.4065, 0.4478, 0.1585], ["C", "1a", 0.4198, 0.2946, 0.0894], ["C", "1a", 0.4484, 0.4993, 0.2958], ["C", "1a", 0.4803, 0.1968, 0.1649], ["C", "1a", 0.5064, 0.4003, 0.3684], ["C", "1a", 0.5235, 0.2495, 0.3013], ["C", "1a", 0.5976, 0.8183, 0.8484], ["C", "1a", 0.7545, 0.8404, 0.5394], ["C", "1a", 0.778, 0.9339, 0.4628], ["C", "1a", 0.7816, 0.8986, 0.6761], ["C", "1a", 0.8284, 0.2491, 0.9386], ["C", "1a", 0.8341, 0.086, 0.5259], ["C", "1a", 0.8331, 0.0534, 0.7409], ["C", "1a", 0.8558, 0.4326, 0.1651], ["C", "1a", 0.86, 0.1455, 0.6617], ["C", "1a", 0.8898, 0.2934, 0.0849], ["C", "1a", 0.9208, 0.4672, 0.3], ["O", "1a", 0.0339, 0.7601, 0.2436], ["O", "1a", 0.1115, 0.8981, 0.1283], ["O", "1a", 0.1884, 0.4622, 0.6874], ["O", "1a", 0.2556, 0.0097, 0.9342], ["O", "1a", 0.3207, 0.5934, 0.5889], ["O", "1a", 0.4822, 0.5576, 0.9731], ["O", "1a", 0.4816, 0.4713, 0.7095], ["O", "1a", 0.7495, 0.341, 0.8859], ["O", "1a", 0.8296, 0.8746, 0.1429], ["O", "1a", 0.9484, 0.797, 0.8691], ["N", "1a", 0.3254, 0.5104, 0.6608], ["N", "1a", 0.3786, 0.1661, 0.6982], ["N", "1a", 0.3845, 0.2463, 0.9521], ["N", "1a", 0.8668, 0.1075, 0.8781], ["N", "1a", 0.9836, 0.1924, 0.1339], ["N", "1a", 0.9875, 0.8426, 0.1728], ["H", "1a", 0.0669, 0.3851, 0.4555], ["H", "1a", 0.0514, 0.5534, 0.0561], ["H", "1a", 0.1084, 0.6151, 0.9259], ["H", "1a", 0.1195, 0.1391, 0.2973], ["H", "1a", 0.1299, 0.4204, 0.9239], ["H", "1a", 0.1741, 0.8433, 0.7], ["H", "1a", 0.1826, 0.7787, 0.4592], ["H", "1a", 0.3218, 0.9703, 0.3783], ["H", "1a", 0.4453, 0.2216, 0.5415], ["H", "1a", 0.4358, 0.618, 0.3451], ["H", "1a", 0.4946, 0.0791, 0.1154], ["H", "1a", 0.4724, 0.7971, 0.775], ["H", "1a", 0.5398, 0.4414, 0.4751], ["H", "1a", 0.5729, 0.1707, 0.3555], ["H", "1a", 0.5972, 0.7459, 0.9123], ["H", "1a", 0.6218, 0.9375, 0.905], ["H", "1a", 0.7166, 0.7202, 0.4947], ["H", "1a", 0.7587, 0.8884, 0.3565], ["H", "1a", 0.7814, 0.5107, 0.1202], ["H", "1a", 0.8605, 0.1599, 0.4686], ["H", "1a", 0.9035, 0.2641, 0.7081], ["H", "1a", 0.8997, 0.5764, 0.3647], ["S", "1a", 0.3641, 0.5901, 0.0771], ["S", "1a", 0.7754, 0.7615, 0.7622]], "relaxed_in": "r²SCAN+rVV10", "starting_structure": "a measured one from the Crystallography Open Database"}, "values": {"mean_charges_e": {"Cu": 1.2, "C": 0.19, "O": -0.84, "N": -0.59, "H": 0.09, "S": 1.27}, "charges_of_unlike_sites_e": {"C1": -0.01, "C2": 0.54, "C3": -0.21, "C4": 0.0, "C5": 0.0, "C6": 0.51, "C7": 1.5, "C8": -0.02, "C9": 0.54, "C10": -0.21, "C11": 0.45, "C12": -0.02, "C13": -0.01, "C14": -0.03, "C15": -0.04, "C16": -0.2, "C17": -0.03, "C18": -0.03, "C19": -0.21, "C20": 1.5, "C21": -0.04, "C22": 0.45, "C23": 0.0, "C24": -0.01, "C25": 0.51, "C26": 0.0, "O1": -0.54, "O2": -0.6, "O3": -0.54, "O4": -1.24, "O5": -0.53, "O6": -1.28, "O7": -0.6, "O8": -1.24, "O9": -0.54, "O10": -1.28, "N1": 0.87, "N2": -1.33, "N3": -1.32, "N4": -1.32, "N5": -1.33, "N6": 0.87, "H1": 0.11, "H2": 0.1, "H3": 0.14, "H4": 0.09, "H5": 0.08, "H6": 0.12, "H7": 0.11, "H8": 0.09, "H9": 0.09, "H10": 0.07, "H11": 0.1, "H12": 0.1, "H13": 0.09, "H14": 0.05, "H15": 0.14, "H16": 0.07, "H17": 0.06, "H18": 0.1, "H19": 0.12, "H20": 0.05, "H21": 0.1, "H22": 0.08}, "mean_basin_volumes_Å3": {"Cu": 9.9, "C": 10.2, "O": 15.8, "N": 10.5, "H": 6.2, "S": 17.0}}, "ground_state": {"method": "r²SCAN+rVV10", "program": "our DFT code", "energy_above_hull_meV_per_atom": 383, "magnetic_order": "ferrimagnetic", "kind_of_order_is_decided_in_this_method": false}, "notes_on_the_results": {"notes": ["The basins leave out 5% of the cell, where the density is under 0.001 electrons per bohr³.", "The remaining notes are on the crystal's structure and ground state.", "The magnetic order is undecided, since the lowest states are too close to rank with confidence. Its opposed Cu moments are equal, as in an antiferromagnet, and it counts as ferrimagnetic only because no symmetry relates their sites."]}, "run_times": {"this_property": ["Our DFT code, r²SCAN+rVV10 single point with Bader charges (68 atoms, 80 k-points, spin-polarised): 6.2 min on 16 vCPUs (AMD EPYC)."]}}